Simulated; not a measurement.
{"formula": "Ag2TiSnS4", "space_group": "Pmn2_1", "property": "refractive index and optical absorption", "method": {"name": "r²SCAN by independent particles, moved to HSE06's gap, without excitons, local fields, phonons or spin–orbit coupling", "program": "dft", "known_error": "In our tests on 54 crystals with direct gaps over 1.2 eV, it missed the refractive index measured below the gap by 3% on average, while Abbe numbers were about a quarter too high, and absorption near the edge was often only half the measured."}, "notes": ["The onsets share the error of HSE06's gap. In our tests on nine compounds of Cu with an early transition metal, HSE06 was usually too wide, by 0.3 eV on average, and in two such oxides of Ag it was within 0.25.", "Coordinates of k are in the reciprocal axes of the conventional cell.", "The remaining notes are on the crystal's structure and ground state.", "r²SCAN puts Cu's and Ag's filled d levels too high, so such a compound's gap is typically 0.6 to 1.1 eV too narrow, and can close."], "structure": {"cell": {"a": 9.053, "b": 6.612, "c": 6.393}, "sites": [["Ag", "4b", 0.2527, 0.1995, 0], ["Ti", "2a", 0, 0.6622, 0.0112], ["Sn", "2a", 0, 0.2623, 0.4764], ["S", "2a", 0, 0.3382, 0.8866], ["S", "2a", 0, 0.6463, 0.3752], ["S", "4b", 0.2017, 0.8254, 0.8952]], "relaxed_in": "r²SCAN", "starting_structure": "a calculated one from the Alexandria database"}, "values": {"refractive_index_at_long_wavelengths": 2.9, "electronic_permittivity": 8.39, "refractive_index_at_589_nm": 3.71, "refractive_index_at_589_nm_by_polarisation": {"along a": 4.18, "along b": 3.48, "along c": 3.47}, "birefringence_at_long_wavelengths": 0.35, "birefringence_at_589_nm": 0.711, "abbe_number": null, "onset_of_direct_absorption_at_1_per_μm_eV": 1.89, "onset_above_band_gap_eV": 0.04, "onset_of_direct_absorption_at_10_per_μm_eV": 2.09, "direct_absorption_at_589_nm_per_μm": 11, "efficiency_of_an_ideal_solar_cell_0.5_μm_thick_by_direct_absorption_percent": 24.5}, "ground_state": {"method": "r²SCAN", "program": "dft", "energy_above_hull_meV_per_atom": 68, "magnetic_order": "none"}, "notes_on_the_results": {"notes": ["Every transition is moved up by 0.50 eV, which makes the least direct gap 1.88 eV, as in HSE06. The band gap in HSE06 is 1.85 eV, and without phonons nothing is absorbed between the two.", "The transition across r²SCAN's least direct gap, at the zone-boundary point k = (0.5, 0.5, 0.5), is weak: its Kane energy 2|p|²/m is 0.49 eV, as a mean over polarisations (1.1 along a, 0.00 along b and 0.33 along c). Several states lie at each end, and the Kane energy is summed over those at one end. The first transition at that point whose mean Kane energy is 1 eV or more lies 0.84 eV higher.", "Some polarisation reaches 1 per μm at 1.88 eV, and at 2.00 eV all of them do, a spread of 0.12 eV. By axis, it is first reached at 1.88 eV along a, 2.00 eV along b and 1.90 eV along c.", "Up to 9 eV, the mean ε₂, smoothed by 0.1 eV, has a peak of 10 at 3.5 eV.", "Light of 589 nm lies above the direct gap, so the index there is the real part of a complex one, which we haven't tested and which can change fast with the wavelength. The mean index doesn't rise from 656 nm to 486, where it is 3.63 and 3.48, so it has no Abbe number.", "Sunlight (AM1.5G) offers 18.2 mA/cm² above the band gap of 1.85 eV, of which a film 500 nm thick on a mirror, with no reflection at its front, absorbs 17.2. With only the radiative loss of a perfect absorber with that gap, a film's efficiency would be 24.5%.", "Spin–orbit coupling, which is left out, narrows the band gap by 0.05 eV, but hardly changes the least direct one."]}, "run_times": {"this_property": ["HSE06 single point with band energies (16 atoms, 54 k-points, bands at 6 k-points): 37 s on 16 vCPUs (AMD EPYC).", "r²SCAN single point with independent-particle optics (16 atoms, 54 k-points, 169 bands, k·p interpolation between the k-points): 1.8 min on 4 vCPUs (AMD EPYC).", "r²SCAN single point with independent-particle optics (16 atoms, 54 k-points, 1 k-point for the optics, 34 empty bands): 43 s on 4 vCPUs (AMD EPYC).", "Together these used 20 vCPU-minutes."]}}